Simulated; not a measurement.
{"formula": "YNi4In", "space_group": "F-43m", "property": "phonon-limited electrical resistivity", "method": {"name": "Harmonic phonons and their coupling to the electrons by linear response in r²SCAN, without spin–orbit coupling, and then the Boltzmann equation, whose result our own script scales to the converged plasma energy", "program": "dft", "known_error": "In our tests it gave 0.35 to 1.6 times the measured resistivities of 37 compounds, and typically 0.85 times."}, "notes": ["The mesh of phonons stands for a supercell 12 Å wide. The electrons' smearing of 0.4 eV, with which the phonons were calculated, can hide a weak charge-density wave. For the sums over the Fermi surface, the phonons and their coupling were interpolated onto a much denser mesh.", "The wire is a square one along an edge of the cubic cell, whose walls scatter every electron diffusely. Wires in other directions may differ: in our two tests on cubic metals, they gave up to 7% more in NiAl, and about twice as much in ReO₃.", "In our tests on 20 superconductors, λ in r²SCAN was typically 1.5 times the value inferred from experiment."], "caution": "Some of these results are doubtful; see the notes after them.", "values": {"resistivity_300K_microohm_cm": 25, "resistivity_rise_300K_percent_per_K": 0.36, "resistivity_77K_microohm_cm": 3.8, "resistivity_of_8nm_wire_along_best_of_three_axes_300K_microohm_cm": 40, "current_weighted_mean_free_path_300K_nm": 5.8, "drude_lifetime_300K_fs": 19, "electronic_thermal_conductivity_by_wiedemann_franz_300K_W_per_m_K": 29, "plasma_energy_eV": 3.2, "root_mean_square_fermi_speed_1e6_m_per_s": 0.29, "states_of_both_spins_at_fermi_level_per_eV_per_atom": 0.68, "electron_phonon_coupling_lambda": 0.21, "transport_electron_phonon_coupling": 0.24, "phonon_energy_below_which_half_of_the_transport_coupling_lies_meV": 16, "phonon_energy_below_which_half_of_the_resistivity_at_77K_lies_meV": 16}, "structure": {"cell": {"a": 6.989}, "sites": [["Y", "4a", 0, 0, 0], ["Ni", "16e", 0.6238, 0.6238, 0.6238], ["In", "4c", 0.25, 0.25, 0.25]], "relaxed_in": "r²SCAN", "starting_structure": "a calculated one from the Materials Cloud three-dimensional crystals database, as copied in the data set Massive Atomic Diversity"}, "ground_state": {"method": "r²SCAN", "program": "dft", "energy_above_hull_meV_per_atom": 0, "magnetic_order": "none"}, "notes_on_the_results": {"notes": ["In μΩ cm, the resistivity is 1207 times the transport coupling, λ_tr, over the square of the plasma energy in eV, times 0.96 for how fully 300 K excites the phonons, and times 0.96 for the rest: the current favours the states that scatter least, and the bands change within kT of the Fermi level. The rise with temperature and the value at 77 K are by Ziman's formula, which at 77 K lay 10 to 80% above the full Boltzmann equation in our tests.", "The mean free path isn't scaled to the converged plasma energy, and its convergence with the mesh for the Fermi surface wasn't checked. With an eighth of the points on the mesh for the Fermi surface, the resistivity comes out 4% lower, and the wire's differs by 2%. The full mesh's density of states is within 3% of the converged one. The phonons' own mesh wasn't refined. At q = (0.5, 0.5, 0.5) in the reciprocal axes of the cell that is given, where a distortion would double the primitive cell, the phonons are merely interpolated, so an instability there could be missed."]}, "run_times": {"this_property": ["r²SCAN single point, 2 runs (6 atoms): 5 s (5×5×5 k-mesh) and 11 s (1,024 k-points) on 4 vCPUs (Intel Xeon).", "r²SCAN relaxation (6 atoms, 432 k-points, 2 steps): 7 s on 4 vCPUs (Intel Xeon).", "r²SCAN DFPT electron–phonon coupling with its ground state, Boltzmann resistivity and Eliashberg equations (6 atoms, 432 k-points, 16-point q-mesh, 8,192-point fine k- and q-mesh): 9.4 min on 16 vCPUs (AMD EPYC).", "Together these used 2.5 vCPU-hours."]}}